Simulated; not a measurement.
{"material": "RhO₂ on 6H-SiC(000-1)", "family": "contacts to silicon carbide", "design": {"semiconductor": "6H-SiC", "face": "(000-1)", "contact": "RhO2"}, "name": "RhO₂ on 6H-SiC(000-1)", "semiconductor": "6H-SiC", "semiconductor_face": "(000-1)", "contact": "RhO2", "contact_structure": "relaxed from COD 1538934", "contact_space_group": "P4_2/mnm", "spin": "none, so any magnetic order is left out", "terminating_element": null, "segregated_element": null, "method": "Periodic cells of alternating semiconductor and contact, each with two interfaces and its own orientation of the contact, which takes the strain. The learned potential PET-MAD chose each cell's endings and arrangement. Our DFT code then relaxed all but the semiconductor's middle in r²SCAN (PAW, 480 eV). A barrier joins r²SCAN's Fermi level to the bulk's HSE06 band edges through the electrostatic potential in that middle, with spin–orbit coupling in the valence edge. It is the named face's, and the interface energy is the mean of that face's and the opposite one's. The interface energy is against the bulk semiconductor and the strained contact, whose strain energy is the learned potential's, at the chemical potentials given, which are in the middle of any range that is left free, and against the pure element for any added atoms. That with no reservoir has each cell at the potentials that favour it least, of those that the two crystals allow. A relaxation has settled once its forces are under 0.12 eV/Å and the next step promises under 0.03 eV, or once they are under 0.35 eV/Å and two steps have gained under 0.03 eV.", "check_against_measurements": {"summary": "This method failed its comparison with measurements on such contacts. Against 8 published barriers of cleanly laid or reacted contacts on bare 6H-SiC, it was 0.39 eV off (root mean square), and 0.18 eV too high on average. Seven more, on oxygen-covered 3C-SiC, were 0.71 eV too low. Over all 15, the difference between two contacts was 0.51 eV off, which is worse than the 0.41 eV of predicting none, and had the right sign in only 12 of 23 pairs that differ by 0.2 eV or more. Most compounds, and interface energies, are unchecked. The calculated gaps are 0.11 to 0.14 eV under the measured ones in Hara's thesis (Kyoto University). So these values are this method's, and aren't known to be a real contact's.", "properties": {}}, "notes": ["on this polar face the barrier is rough, as the potential's slope in the semiconductor's middle is followed in a straight line to the face", "every interface is clean and at 0 K; the search lets the outer 3 to 4 Å of each crystal mix, which for a reactive metal can take up most or all of the contact, as that may be only 11 Å thick", "the search is short and can miss the lowest arrangement, and the barriers have no image lowering or band bending", "the k-mesh is shifted to leave out the zone's centre, so states at a band's very edge aren't sampled; a negative barrier means that the Fermi level lies in the band, and its size is rough", "VASP supplied the band edges' small steps from the k-mesh to the true extrema, and the spin–orbit shift", "the search could add or remove outer atoms, so the element that meets the contact needn't be the one that usually ends this face"], "caution": "Some of these results are doubtful; see the notes after them.", "electron_barrier_eV": 1.71, "hole_barrier_eV": 1.2, "hse06_band_gap_eV": 2.91, "interface_energy_J_per_m2": -3.89, "interface_energy_with_no_reservoir_J_per_m2": -2.38, "values_are": "means over the cells", "cells_without_a_result": 0, "barrier_standard_error_eV": 0.27, "barrier_standard_error_is": "from the 0.27 eV by which such a contact's cells usually scatter", "chemical_potentials_against_the_elements_eV": {"Si": -0.36, "C": -0.36, "Rh": -1.43, "O": -0.71}, "cells": [{"contact_face": "(101)", "contact_strains_percent": [2.9, -2.1], "area_angstrom2": 49.2, "formula": "C48O42Rh16Si54", "electron_barrier_eV": 1.71, "hole_barrier_eV": 1.2, "interface_energy_J_per_m2": -3.89, "rough_electron_barrier_at_the_opposite_face_eV": 1.51, "k_mesh": [6, 4, 1], "largest_force_eV_per_angstrom": 0.18, "relaxation_settled": true, "thickest_mixed_layer_angstrom": 1.8, "contact_atoms": 58, "contact_atoms_over_3.6_angstrom_from_the_semiconductors": 25, "structure_from_the_learned_potential": {"lattice_angstrom": [[4.615, 2.664, 0.0], [-4.615, 7.993, 0.0], [-2.004, 1.339, 34.357]], "species": ["O", "O", "Rh", "Rh", "Rh", "Rh", "O", "O", "O", "Si", "Si", "O", "O", "O", "O", "O", "O", "O", "Si", "Si", "Si", "Si", "Si", "Si", "C", "C", "C", "C", "C", "C", "Si", "Si", "Si", "Si", "Si", "Si", "C", "C", "C", "C", "C", "C", "Si", "Si", "Si", "Si", "Si", "Si", "C", "C", "C", "C", "C", "C", "Si", "Si", "Si", "Si", "Si", "Si", "C", "C", "C", "C", "C", "C", "Si", "Si", "Si", "Si", "Si", "Si", "C", "C", "C", "C", "C", "C", "Si", "Si", "Si", "Si", "Si", "Si", "C", "C", "C", "C", "C", "C", "Si", "Si", "Si", "Si", "Si", "Si", "C", "C", "C", "C", "C", "C", "Si", "Si", "Si", "Si", "Si", "Si", "C", "C", "C", "C", "C", "C", "O", "O", "Si", "Si", "Si", "Si", "O", "O", "O", "O", "O", "O", "O", "O", "Rh", "Rh", "Rh", "Rh", "O", "O", "O", "O", "O", "O", "O", "O", "Rh", "Rh", "Rh", "Rh", "O", "O", "O", "O", "O", "O", "O", "O", "Rh", "Rh", "Rh", "Rh", "O", "O", "O", "O"], "cartesian_positions_angstrom": [[-2.099, 4.511, -14.932], [-0.36, 6.858, -14.931], [-3.425, 5.822, -14.61], [-0.116, 5.018, -14.296], [2.262, 5.394, -14.091], [-1.981, 7.938, -14.394], [-0.382, 9.612, -14.051], [1.528, 1.578, -14.106], [-0.337, 3.173, -13.732], [0.878, 2.462, -12.955], [-0.157, 9.302, -12.503], [-0.58, 5.289, -12.215], [1.631, 3.767, -12.136], [-0.089, 7.715, -12.067], [-3.338, 7.209, -11.929], [0.076, 1.574, -11.86], [-1.516, 9.776, -11.771], [2.218, 6.454, -11.178], [-1.12, 4.722, -10.836], [1.521, 4.235, -10.512], [-0.1, 7.186, -10.494], [-0.041, 1.735, -10.259], [-3.127, 7.128, -10.284], [3.045, 1.761, -10.148], [1.343, 6.059, -10.04], [-1.573, 6.256, -9.825], [-0.017, 3.524, -9.803], [3.044, 3.545, -9.671], [1.504, 0.879, -9.62], [-0.01, 8.874, -9.64], [1.573, 6.223, -8.019], [-1.53, 6.22, -7.924], [-0.004, 3.572, -7.92], [3.054, 3.561, -7.809], [-0.0, 8.866, -7.798], [1.52, 0.879, -7.77], [0.028, 5.352, -7.326], [-3.051, 5.309, -7.282], [-1.54, 2.689, -7.276], [1.514, 2.675, -7.217], [-1.544, 7.973, -7.21], [4.593, 2.657, -7.187], [-3.062, 5.316, -5.368], [-1.538, 7.981, -5.331], [-1.544, 2.682, -5.366], [0.014, 5.339, -5.39], [-0.007, -0.002, -5.316], [1.528, 2.674, -5.334], [0.008, 8.871, -4.719], [1.538, 0.891, -4.709], [1.537, 6.217, -4.727], [-1.53, 6.205, -4.728], [3.072, 3.565, -4.716], [-0.008, 3.566, -4.729], [0.0, 8.882, -2.831], [1.538, 0.888, -2.831], [1.538, 6.217, -2.831], [-1.538, 6.217, -2.831], [3.077, 3.553, -2.831], [0.0, 3.553, -2.831], [-1.538, 9.77, -2.204], [0.0, 1.776, -2.204], [0.0, 7.105, -2.204], [-3.077, 7.105, -2.204], [1.538, 4.441, -2.204], [-1.538, 4.441, -2.204], [-1.538, 9.77, -0.317], [0.0, 1.776, -0.317], [0.0, 7.105, -0.317], [-3.077, 7.105, -0.317], [1.538, 4.441, -0.317], [-1.538, 4.441, -0.317], [-3.077, 5.329, 0.307], [-1.538, 7.993, 0.307], [-1.538, 2.664, 0.307], [0.0, 5.329, 0.307], [0.0, 0.0, 0.307], [1.538, 2.664, 0.307], [-3.077, 5.329, 2.2], [-1.538, 7.993, 2.2], [-1.538, 2.664, 2.2], [0.0, 5.329, 2.2], [0.0, 0.0, 2.2], [1.538, 2.664, 2.2], [-1.538, 9.77, 2.831], [0.0, 1.776, 2.831], [0.0, 7.105, 2.831], [-3.077, 7.105, 2.831], [1.538, 4.441, 2.831], [-1.538, 4.441, 2.831], [-1.535, 9.767, 4.719], [0.004, 1.775, 4.714], [-0.02, 7.097, 4.728], [-3.065, 7.096, 4.731], [1.541, 4.441, 4.71], [-1.543, 4.443, 4.721], [0.006, 8.888, 5.354], [1.536, 0.896, 5.354], [1.524, 6.215, 5.334], [-1.544, 6.187, 5.368], [3.079, 3.546, 5.347], [0.012, 3.554, 5.326], [1.513, 6.217, 7.208], [1.533, 0.918, 7.243], [3.079, 3.552, 7.231], [0.014, 8.897, 7.24], [0.009, 3.57, 7.198], [-1.546, 6.242, 7.337], [-1.536, 8.037, 7.739], [3.078, 5.348, 7.805], [1.524, 2.692, 7.919], [-0.006, 5.314, 7.908], [0.016, 0.021, 7.919], [1.523, 7.966, 7.915], [-1.521, 7.3, 8.98], [-1.472, 2.787, 9.148], [1.499, 2.686, 9.78], [-0.042, 5.334, 9.77], [-0.002, 10.637, 9.776], [-3.068, 5.302, 9.772], [3.057, 2.523, 10.355], [0.717, 9.267, 10.365], [0.768, 4.023, 10.408], [0.704, 1.35, 10.394], [0.831, 6.598, 10.447], [-1.556, 5.322, 10.504], [-1.741, 8.012, 11.752], [3.048, 5.055, 11.756], [1.46, 5.686, 12.459], [-2.003, 6.331, 12.489], [-1.14, 9.544, 12.542], [0.058, 2.162, 12.55], [0.178, 0.328, 13.066], [1.958, 2.577, 13.08], [-0.274, 6.185, 13.268], [-2.427, 4.578, 13.273], [-2.404, 6.938, 14.303], [-0.152, 3.103, 14.222], [-0.452, 8.908, 14.238], [1.782, 5.031, 14.276], [-4.053, 7.8, 14.96], [-1.77, 3.848, 15.03], [1.682, 3.186, 14.966], [-0.572, 7.111, 15.036], [3.554, 3.41, 15.59], [1.257, 7.299, 15.751], [1.667, 1.326, 15.589], [-0.659, 5.321, 15.773], [-0.88, 7.82, 16.834], [1.392, 3.92, 16.825], [-3.602, 7.189, 16.805], [-1.286, 3.232, 16.833], [-2.511, 8.711, 17.414], [-0.237, 4.743, 17.587], [3.279, 4.071, 17.422], [0.962, 8.004, 17.536], [0.495, 1.604, 18.093], [-1.838, 5.64, 18.258], [3.208, 2.234, 18.006], [0.774, 6.205, 18.442]]}, "structure_relaxed_in_r2scan": {"lattice_angstrom": [[4.615, 2.664, 0.0], [-4.615, 7.993, 0.0], [-2.002, 1.395, 34.302]], "species": ["O", "O", "Rh", "Rh", "Rh", "Rh", "O", "O", "O", "Si", "Si", "O", "O", "O", "O", "O", "O", "O", "Si", "Si", "Si", "Si", "Si", "Si", "C", "C", "C", "C", "C", "C", "Si", "Si", "Si", "Si", "Si", "Si", "C", "C", "C", "C", "C", "C", "Si", "Si", "Si", "Si", "Si", "Si", "C", "C", "C", "C", "C", "C", "Si", "Si", "Si", "Si", "Si", "Si", "C", "C", "C", "C", "C", "C", "Si", "Si", "Si", "Si", "Si", "Si", "C", "C", "C", "C", "C", "C", "Si", "Si", "Si", "Si", "Si", "Si", "C", "C", "C", "C", "C", "C", "Si", "Si", "Si", "Si", "Si", "Si", "C", "C", "C", "C", "C", "C", "Si", "Si", "Si", "Si", "Si", "Si", "C", "C", "C", "C", "C", "C", "O", "O", "Si", "Si", "Si", "Si", "O", "O", "O", "O", "O", "O", "O", "O", "Rh", "Rh", "Rh", "Rh", "O", "O", "O", "O", "O", "O", "O", "O", "Rh", "Rh", "Rh", "Rh", "O", "O", "O", "O", "O", "O", "O", "O", "Rh", "Rh", "Rh", "Rh", "O", "O", "O", "O"], "cartesian_positions_angstrom": [[-2.148, 4.417, -14.916], [-0.386, 6.862, -14.879], [-3.39, 5.809, -14.576], [-0.19, 5.026, -14.233], [2.224, 5.308, -14.011], [-2.011, 7.938, -14.374], [-0.372, 9.574, -14.057], [1.543, 1.635, -14.144], [-0.392, 3.166, -13.685], [0.868, 2.475, -12.968], [-0.16, 9.279, -12.498], [-0.618, 5.295, -12.207], [1.63, 3.789, -12.17], [-0.108, 7.697, -12.062], [-3.336, 7.18, -11.937], [0.109, 1.559, -11.872], [-1.524, 9.768, -11.788], [2.213, 6.435, -11.174], [-1.127, 4.708, -10.811], [1.529, 4.234, -10.514], [-0.111, 7.184, -10.48], [-0.027, 1.722, -10.27], [-3.127, 7.12, -10.287], [3.043, 1.759, -10.158], [1.335, 6.052, -10.036], [-1.578, 6.245, -9.818], [-0.008, 3.512, -9.812], [3.052, 3.542, -9.69], [1.511, 0.87, -9.631], [-0.014, 8.876, -9.646], [1.565, 6.22, -7.997], [-1.532, 6.219, -7.914], [-0.0, 3.566, -7.921], [3.057, 3.562, -7.82], [-0.002, 8.868, -7.801], [1.525, 0.877, -7.78], [0.02, 5.344, -7.317], [-3.054, 5.313, -7.274], [-1.538, 2.686, -7.272], [1.519, 2.672, -7.221], [-1.542, 7.975, -7.21], [4.595, 2.659, -7.194], [-3.065, 5.315, -5.365], [-1.538, 7.982, -5.333], [-1.54, 2.679, -5.364], [0.01, 5.336, -5.385], [-0.009, -0.002, -5.322], [1.529, 2.671, -5.338], [0.007, 8.873, -4.718], [1.537, 0.888, -4.709], [1.538, 6.214, -4.727], [-1.533, 6.207, -4.725], [3.07, 3.563, -4.716], [-0.005, 3.564, -4.727], [0.0, 8.882, -2.831], [1.538, 0.888, -2.831], [1.538, 6.217, -2.831], [-1.538, 6.217, -2.831], [3.077, 3.553, -2.831], [0.0, 3.553, -2.831], [-1.538, 9.77, -2.204], [0.0, 1.776, -2.204], [0.0, 7.105, -2.204], [-3.077, 7.105, -2.204], [1.538, 4.441, -2.204], [-1.538, 4.441, -2.204], [-1.538, 9.77, -0.317], [0.0, 1.776, -0.317], [0.0, 7.105, -0.317], [-3.077, 7.105, -0.317], [1.538, 4.441, -0.317], [-1.538, 4.441, -0.317], [-3.077, 5.329, 0.307], [-1.538, 7.993, 0.307], [-1.538, 2.664, 0.307], [0.0, 5.329, 0.307], [0.0, 0.0, 0.307], [1.538, 2.664, 0.307], [-3.077, 5.329, 2.2], [-1.538, 7.993, 2.2], [-1.538, 2.664, 2.2], [0.0, 5.329, 2.2], [0.0, 0.0, 2.2], [1.538, 2.664, 2.2], [-1.538, 9.77, 2.831], [0.0, 1.776, 2.831], [0.0, 7.105, 2.831], [-3.077, 7.105, 2.831], [1.538, 4.441, 2.831], [-1.538, 4.441, 2.831], [-1.538, 9.762, 4.722], [-0.004, 1.773, 4.722], [-0.007, 7.104, 4.718], [-3.075, 7.103, 4.719], [1.538, 4.441, 4.72], [-1.545, 4.432, 4.716], [0.01, 8.885, 5.347], [1.529, 0.89, 5.355], [1.521, 6.22, 5.344], [-1.543, 6.197, 5.34], [3.074, 3.536, 5.353], [0.007, 3.554, 5.343], [1.521, 6.21, 7.228], [1.537, 0.884, 7.248], [3.078, 3.538, 7.247], [0.008, 8.873, 7.232], [0.001, 3.548, 7.231], [-1.544, 6.193, 7.226], [-1.531, 7.971, 7.814], [3.067, 5.328, 7.812], [1.534, 2.66, 7.938], [-0.014, 5.318, 7.923], [0.005, -0.013, 7.936], [1.53, 7.973, 7.922], [-1.455, 7.936, 9.187], [-1.556, 2.75, 9.187], [1.52, 2.667, 9.79], [-0.036, 5.312, 9.769], [-0.0, 10.624, 9.787], [-3.102, 5.289, 9.768], [3.068, 2.55, 10.43], [0.766, 9.289, 10.42], [0.739, 3.995, 10.427], [0.679, 1.363, 10.428], [0.818, 6.589, 10.46], [-1.568, 5.388, 10.456], [-1.819, 8.054, 11.766], [3.016, 5.006, 11.761], [1.448, 5.679, 12.458], [-2.028, 6.365, 12.469], [-1.112, 9.586, 12.494], [0.083, 2.198, 12.492], [0.156, 0.383, 13.08], [1.973, 2.572, 13.085], [-0.263, 6.291, 13.211], [-2.302, 4.548, 13.196], [-2.399, 6.995, 14.272], [-0.141, 3.144, 14.179], [-0.379, 8.9, 14.162], [1.821, 5.028, 14.256], [-4.06, 7.812, 14.942], [-1.762, 3.858, 15.0], [1.674, 3.193, 14.949], [-0.571, 7.138, 15.006], [3.546, 3.403, 15.58], [1.25, 7.289, 15.722], [1.654, 1.335, 15.571], [-0.699, 5.355, 15.76], [-0.873, 7.869, 16.786], [1.373, 3.94, 16.795], [-3.581, 7.184, 16.774], [-1.292, 3.236, 16.793], [-2.506, 8.713, 17.39], [-0.261, 4.756, 17.565], [3.261, 4.078, 17.395], [0.952, 8.01, 17.514], [0.49, 1.609, 18.042], [-1.878, 5.625, 18.274], [3.196, 2.241, 17.977], [0.758, 6.204, 18.431]]}}], "notes_on_the_results": {"notes": ["in its cell the two crystals have mixed, so the interface isn't abrupt: the barrier there is that of the mixed layer found, and not of the contact's own crystal and face, and the interface energy includes the heat of that reaction, as far as this thin cell and short search let it go", "the search could add or remove atoms at the chemical potentials given, as if from a reservoir, and the interface energy includes what that gained; had the two crystals been their only source, with pure elements left over, the same cells would give −2.38 J/m², or less if those elements reacted in turn"]}, "run_times": ["structure search with the learned potential PET-MAD, 2 runs (160 to 191 atoms): 794 to 1,021 s each on 16 vCPUs (AMD EPYC).", "r²SCAN relaxation in our DFT code (160 atoms): 385 s on 16 vCPUs (Intel Xeon).", "r²SCAN single point in our DFT code (160 atoms): 1,064 s on 16 vCPUs (Intel Xeon)."]}